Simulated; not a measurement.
{"formula": "Cs2Te2", "space_group": "Pbam", "property": "point defect", "of": {"defect": "Br on Te's site"}, "method": {"name": "r²SCAN+rVV10 supercell at one k-point, searched from several starting structures in PBEsol, corrected for its size, and set against HSE06's band edges", "program": "VASP 6.6.1, with our DFT code for the band edges and the permittivity, and pydefect 0.10.1 for the correction", "known_error": "Twenty donors' levels were 0.15 eV from measured ones on average, but the seven deeper than 0.1 eV were 0.4 off and the worst 1.4; formation energies were 0.5 eV off for Schottky and Frenkel pairs, nearly all in halides, and a like calculation of neutral oxygen vacancies was 0.8 eV off."}, "notes": ["Charges from +1 to −1 were calculated, in a supercell of 48 atoms whose images lie 12.1 Å apart. There, at one mean-value k-point, away from Γ, VASP relaxed ten defect structures with PBEsol, and then, with r²SCAN+rVV10, the best at each charge that the defect held. A relaxation stops, often at its first step in the second functional, once it is predicted to gain under 4 meV more in the first or 8 meV in the second, and that gain is counted. One that runs out of steps may have up to 50 meV left. The size correction (after Kumagai and Oba) uses a static permittivity of 6.8 to 9.4 by axis.", "Only the nearest neighbours are listed, so longer bonds may be left out.", "The remaining notes are on the crystal's structure and ground state.", "The gap in r²SCAN+rVV10 is typically 20 to 30% too narrow, by our tests."], "caution": "Some of these results are doubtful; see the notes after them.", "values": {"host_band_gap_eV": 1.83, "stable_charges": [1, 0, -1], "transition_levels": [{"charges": "+1/0", "above_valence_band_eV": 0.5, "below_conduction_band_eV": 1.33}, {"charges": "0/-1", "above_valence_band_eV": 0.81, "below_conduction_band_eV": 1.02}], "formation_energy_with_fermi_level_at_valence_band_top_eV": {"+1": 0.46, "0": 0.96, "-1": 1.76}, "formation_energy_with_fermi_level_in_mid_gap_eV": 0.85, "growth_for_these_energies": {"favours_the_defect": "most", "chemical_potentials_from_elements_at_0_K_eV": {"Br": -2.12, "Te": -0.21}, "in_equilibrium_with": ["solid CsBr from the Materials Project"]}, "unpaired_electrons": {"+1": 0, "0": 1, "-1": 0}, "capture_of_a_carrier": {"charge_before": 0, "captures": "electron", "zero_phonon_line_eV": 1.02, "relaxation_energy_eV": 0.69, "mean_phonon_energy_meV": 8, "huang_rhys_factor": 84.8, "classical_barrier_to_nonradiative_capture_eV": 0.04, "emission_peak_if_radiative_eV": null, "emission_width_at_300_K_eV": null}}, "structure": {"cell": {"a": 6.075, "b": 11.538, "c": 4.993}, "sites": [["Cs", "4g", 0.1645, 0.1379, 0], ["Te", "4h", 0.1374, 0.4024, 0.5]], "relaxed_in": "r²SCAN+rVV10", "starting_structure": "a calculated one from the Materials Project"}, "ground_state": {"method": "r²SCAN+rVV10", "program": "our DFT code", "energy_above_hull_meV_per_atom": 0, "magnetic_order": "none"}, "notes_on_the_results": {"notes": ["Aligned by the mean electrostatic potential, HSE06's valence-band top lies 0.29 eV below r²SCAN+rVV10's, and its conduction-band bottom 0.25 eV above r²SCAN+rVV10's, whose gap is 1.29 eV with the supercell's settings. These values leave out spin–orbit coupling, which narrows the ground state's gap by 0.06 eV. Unless it is said below, a deep level stays put while those edges move, so its depth changes by that edge's shift.", "At a charge of +1, it has 8 Cs at 3.72 to 3.91 Å and 1 Te at 4.15 Å, where Te had 1 Te at 2.80 Å and 8 Cs at 3.83 to 4.09 Å, and one Te atom has moved 1.1 Å away from the defect's site. At a charge of 0, with one unpaired electron and 89% of the atoms' spin on two Te, it has 8 Cs at 3.69 to 3.82 Å and 2 Te at 4.07 to 4.39 Å, where Te had 1 Te at 2.80 Å and 4 Cs at 3.83 to 3.88 Å, and lies 0.5 Å off the site, and one Te atom has moved 0.8 Å away from the defect's site. At a charge of −1, it has 8 Cs at 3.57 to 3.87 Å and 2 Te at 3.90 to 4.11 Å, where Te had 1 Te at 2.80 Å and 4 Cs at 3.83 to 3.88 Å, and lies 0.7 Å off the site.", "At a charge of 0 the defect can capture an electron from the conduction-band bottom, which frees 1.02 eV. The atoms then move, by 10.7 amu^½ Å in mass-weighted distance, and give 0.69 eV to phonons, so the emission peaks at 0.33 eV. Of that relaxation, 0.06 eV is the correction for the cell's size, mostly for the ions' polarisation beyond it. The motion and its forces are only those within the cell. By the forces that set off that motion, the phonons' mean energy is 8 meV, and so the Huang–Rhys factor is 85. That makes the band 0.18 eV wide at half its height in the cold, and 0.45 eV at 300 K. The two states' parabolas cross 0.04 eV up, which is the classical barrier to capture without light. Any error in HSE06's gap passes into these energies. Stiff modes rule the phonons' mean energy, so the Huang–Rhys factor is a lower bound. By these energies so much of what the capture frees goes to phonons that it would hardly give light, so its peak and width are only for information. The electron is taken from its band's edge, though by this method it first traps itself in this crystal, by 0.54 eV, which would lower the zero-phonon line by as much. In our tests in GaN, this method's emission peaks were 0.15 to 0.9 eV too low.", "Br₂ is taken as no richer than at 1000 K and 1 bar, and all else is at 0 K. With the Fermi level less than 0.07 eV below the conduction-band bottom its energy is below zero, so it would form until it had pushed the Fermi level back. The supercell's shape and volume were held, and the strain around this Br reaches its images, so the formation energies may be too high or too low.", "The remaining notes are on the crystal's structure and ground state.", "Only estimates put some other structures of this formula higher, so one may still be lower. They rest on stored DFT results in our DFT code's r²SCAN and VASP's r²SCAN, shifted by a fit to the scale of our DFT code's r²SCAN+rVV10. Only the shift depends on structures that a learned potential relaxed."]}, "run_times": {"this_property": ["Our DFT code, r²SCAN single point, 2 runs (8 atoms): 5 s (24 k-points) and 7 s (120 k-points) on 4 vCPUs (AMD EPYC 9R45).", "Our DFT code, r²SCAN single point with band energies, 4 runs (8 atoms): from 5 s (24 k-points, bands at 17 k-points) to 22 s (24 k-points, bands at 71 k-points) on 4 vCPUs, summing to 65 s.", "Our DFT code, HSE06 single point with band energies (8 atoms, 64 k-points, bands at 3 k-points): 1.8 min on 32 vCPUs (AMD EPYC).", "Our DFT code, r²SCAN DFPT Γ-point phonons, permittivity and Born charges with their ground state (8 atoms, 64 k-points, further k-points of its own for the field's response): 3.8 min on 4 vCPUs (Intel Xeon 6975P-C).", "pydefect, finite-size charge corrections, 11 runs: 2 to 3 s each on 4 vCPUs (AMD EPYC), summing to 26 s.", "Its runs, timed or not, include those on the perfect crystal, and any on an element, but not those behind its hull of competing phases."]}}